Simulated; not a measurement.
{"material": "amorphous Ge₁₃Se₄₇Te₃₀S₁₀", "family": "selector and phase-change alloys", "design": {"base": "Se", "second": "Ge", "second_percent": 13, "third": "S", "third_percent": 10, "fourth": "Te", "fourth_percent": 30}, "nominal_atomic_percent": {"Ge": 13.0, "S": 10.0, "Se": 47.0, "Te": 30.0}, "method": "One cell of this glass, which learned potentials quenched from the melt and DFT then relaxed. One cell's values scatter about the glass's. The melts were cooled under a load, which was chosen to bring six trial glasses near their measured densities. So fast a quench leaves more disorder than a real glass has, and the composition may really crystallise or unmix. The cells were relaxed in r²SCAN+rVV10 at one k-point, without spin, first by VASP and then more tightly by our DFT code, which moved this cell's atoms by up to 1.35 Å. The density, the neighbours, the spectrum and HSE06's levels are our DFT code's, of the cells as it left them. The moduli, the formation energy and any dielectric constant are VASP's, of the cells as VASP had left them. A cell counts as relaxed if no force is over 0.15 eV/Å. A learned potential proposes how the ions follow a strain or a field, and directions in which it slides are pinned. That can leave one cell's modulus a fifth too high. The moduli are Voigt's averages, an upper bound. Neighbours are counted within 0.4 Å of the sum of their covalent radii but not across four-membered rings, and their means are over the atoms. The mean bond length averages each kind of bond's median. The formation energy is from the elements' crystals and molecules, whose runs had their own cutoff and k-meshes, with no correction. The electrons' responses are plain r²SCAN's. The spectrum is our DFT code's, of independent electrons on a 2×2×2 mesh, with the empty bands raised by HSE06's shift. Tauc's line is fitted where α is 100,000 to 400,000 per cm. The index is at 1550 nm, from that spectrum alone. The index leaves out the defects' absorption, below the Tauc gap or under 0.25 eV in r²SCAN. From that cut up to the foot of the range of Tauc's fit, or to 0.2 eV above the cut if that is higher, ε₂ is capped by a curve of Tauc's form, (1 − cut/E)², which is scaled to meet the spectrum there, so that ε₂ falls to zero with no step. That shape is a choice. The cut, and the share of ε₂ that the cap keeps, are the whole glass's. A nearly gapless cell's index can be a fifth from the others'.", "check_against_measurements": {"summary": "Against measurements on chalcogenide films and glasses, this method's mean error, and its root-mean-square error in a change, were: density 3% low and 4% (32 cases, and 1 with no value); Young's modulus 14% low and 20% (32 cases); index 7% high and 11% (18 cases); dielectric constant κ 4% high and 24% (8 cases, and 2 with no value); Tauc gap 22% low and 29% (27 cases). Over amorphous materials of all sorts, they were 1% high and 2% for 50 bond lengths, and 1% high and 13% for 53 coordination numbers. Between like materials the Tauc gap did no better than predicting no change. There were too few cases to judge dielectric constant κ. No formation energy or thermal conductivity was compared. The check didn't have the cap on the spectrum, or our DFT code's relaxation, spectra and levels, so the errors with those are untested.", "properties": {"density": {"bar": "met", "least_change_taken_as_resolved": "10%"}, "Young's modulus": {"bar": "missed, with an error in a change of 20%, against a bar of 13% and 44% for predicting no change", "least_change_taken_as_resolved": "22%"}, "refractive index": {"bar": "missed, with an error in a change of 11%, against a bar of 3.5% and 22% for predicting no change", "least_change_taken_as_resolved": "13%"}, "mean bond length": {"bar": "missed, with an error in a change of 2.7% among films, against a bar of 2% and 22% for predicting no change", "least_change_taken_as_resolved": "4%"}, "mean coordination number": {"bar": "missed, with an error in a change of 13% (15% among films), against a bar of 10% and 69% for predicting no change", "least_change_taken_as_resolved": "17%"}}, "failed": {"Tauc gap, between like materials": "an error in a change of 29%, against a bar of 9% and 24% for predicting no change"}}, "atoms_in_the_cell": {"Ge": 13, "S": 10, "Se": 47, "Te": 30}, "density_g_per_cm3": 4.529, "youngs_modulus_gpa": null, "mean_coordination": 2.24, "mean_bond_length_angstrom": 2.466, "formation_energy_ev_per_atom": -0.014, "refractive_index": 2.985, "tauc_gap_ev": 1.183, "bulk_modulus_gpa": null, "shear_modulus_gpa": null, "hse06_gap_between_levels_at_gamma_ev": 0.673, "failures": ["It gave no response to a field. As VASP had left it, its gap in r²SCAN is under 0.25 eV, which is too narrow for a finite field."], "structure_from_the_learned_potential": {"cubic_cell_side_angstrom": 14.713, "positions_angstrom": {"Ge": [[4.963, 10.176, 3.271], [0.858, 11.226, 7.18], [0.07, 4.1, 3.341], [12.926, 1.173, 4.197], [6.898, 4.597, 10.268], [2.972, 8.729, 5.553], [12.756, 6.463, 3.812], [5.908, 1.601, 12.037], [9.538, 12.549, 8.518], [7.726, 14.395, 6.467], [4.944, 9.973, 14.549], [13.992, 13.365, 5.646], [5.47, 1.515, 4.349]], "S": [[6.004, 3.15, 5.797], [3.091, 8.132, 12.69], [4.571, 10.053, 6.471], [1.706, 12.027, 1.021], [1.267, 12.381, 5.299], [14.205, 2.054, 2.571], [5.494, 11.363, 1.498], [5.781, 2.658, 10.1], [9.516, 13.087, 6.329], [5.516, 7.826, 0.31]], "Se": [[4.357, 13.908, 14.265], [1.081, 4.086, 7.89], [6.569, 8.502, 3.849], [3.68, 6.482, 5.787], [11.611, 5.897, 14.262], [10.507, 6.027, 3.06], [14.335, 6.059, 2.053], [9.613, 12.628, 1.868], [14.03, 0.94, 6.301], [7.225, 14.613, 4.196], [0.062, 10.87, 1.857], [2.585, 3.053, 9.297], [6.087, 13.21, 7.755], [10.754, 2.149, 4.239], [12.744, 13.566, 3.649], [12.862, 7.942, 10.088], [6.483, 5.999, 12.062], [10.128, 14.693, 0.877], [13.461, 4.693, 5.253], [12.658, 4.914, 12.337], [2.35, 11.926, 8.856], [8.605, 11.514, 0.049], [11.7, 9.19, 1.073], [6.12, 11.139, 12.823], [0.36, 0.09, 10.105], [8.277, 1.636, 7.683], [2.337, 3.599, 3.794], [11.341, 13.782, 9.343], [10.045, 11.728, 12.935], [5.251, 3.033, 13.843], [12.69, 14.065, 12.172], [5.31, 2.409, 2.185], [8.032, 0.857, 0.341], [11.565, 1.383, 12.432], [2.6, 9.787, 14.213], [6.043, 5.499, 8.233], [9.958, 10.238, 8.459], [7.499, 13.136, 9.635], [9.959, 6.93, 7.354], [4.801, 11.731, 5.041], [2.762, 9.27, 3.251], [13.271, 11.827, 7.325], [3.471, 0.625, 5.116], [7.676, 7.797, 7.025], [9.291, 4.306, 10.02], [0.976, 8.859, 6.844], [4.796, 10.842, 10.905]], "Te": [[10.625, 9.561, 3.372], [2.796, 0.826, 0.796], [7.57, 7.976, 1.536], [8.86, 7.967, 11.786], [12.803, 8.82, 4.928], [3.561, 5.73, 3.335], [8.564, 10.042, 6.256], [4.003, 14.524, 11.808], [4.331, 7.217, 9.155], [9.391, 4.475, 7.404], [7.46, 4.7, 4.607], [12.85, 11.407, 0.198], [11.131, 9.436, 12.285], [9.14, 5.759, 13.539], [11.034, 3.68, 2.202], [7.783, 3.224, 2.189], [13.026, 6.417, 7.955], [13.445, 3.942, 9.011], [0.066, 7.184, 11.552], [8.495, 1.008, 12.422], [1.048, 12.564, 11.196], [2.016, 9.054, 10.723], [1.446, 4.507, 14.342], [2.611, 13.836, 2.938], [3.756, 4.84, 12.831], [2.483, 0.535, 8.708], [6.235, 9.28, 9.424], [14.12, 2.976, 13.122], [14.642, 13.79, 13.855], [10.133, 1.352, 9.674]]}}, "structure_relaxed_by_dft": {"cubic_cell_side_angstrom": 14.779, "positions_angstrom": {"Ge": [[5.27, 10.397, 3.468], [1.022, 11.177, 7.018], [0.216, 4.257, 2.844], [13.239, 1.224, 4.041], [6.588, 4.526, 10.343], [3.147, 8.697, 5.506], [13.063, 6.543, 3.808], [5.494, 1.54, 12.103], [9.858, 12.34, 8.42], [7.927, 14.462, 6.657], [5.167, 10.097, 14.72], [14.263, 13.383, 5.47], [5.444, 1.628, 4.572]], "S": [[6.432, 3.131, 5.923], [3.173, 8.31, 12.707], [4.876, 9.737, 6.526], [1.433, 12.309, 1.097], [1.377, 12.251, 5.054], [14.285, 2.156, 2.284], [5.683, 11.529, 1.611], [5.49, 2.573, 10.139], [9.536, 12.955, 6.294], [6.019, 8.037, 0.254]], "Se": [[4.066, 14.021, 14.507], [0.932, 3.673, 8.222], [6.743, 8.549, 3.877], [3.691, 6.404, 5.357], [12.165, 6.114, 13.548], [10.726, 5.976, 3.764], [14.05, 6.102, 1.673], [10.17, 12.755, 1.455], [14.418, 0.901, 6.101], [6.936, 14.523, 4.522], [0.081, 10.919, 2.053], [1.637, 2.485, 10.083], [6.387, 13.685, 8.294], [11.036, 2.129, 4.238], [12.972, 13.686, 3.495], [13.117, 8.077, 9.809], [6.281, 5.813, 12.28], [9.414, 0.33, 1.35], [14.307, 4.891, 5.028], [12.592, 5.068, 11.419], [2.543, 11.895, 8.578], [9.032, 11.757, 14.522], [11.706, 8.999, 1.146], [6.111, 11.5, 13.037], [14.619, 13.681, 10.535], [9.423, 1.492, 7.261], [2.545, 3.955, 2.581], [11.501, 13.749, 9.365], [10.211, 11.982, 12.462], [4.875, 2.927, 13.957], [12.04, 14.708, 13.253], [5.357, 2.293, 2.332], [7.353, 0.123, 0.368], [11.853, 2.166, 13.883], [2.831, 9.617, 14.473], [5.726, 5.546, 8.366], [10.422, 10.074, 8.178], [7.877, 12.545, 9.744], [9.969, 6.947, 7.66], [5.205, 11.673, 5.466], [3.038, 9.569, 3.299], [13.506, 11.889, 7.16], [3.211, 1.152, 5.166], [7.723, 7.755, 7.208], [8.969, 4.191, 10.282], [1.1, 8.796, 6.717], [4.967, 11.147, 10.975]], "Te": [[10.743, 9.66, 3.497], [2.375, 0.843, 0.826], [7.965, 8.427, 1.627], [9.054, 8.064, 11.768], [13.057, 8.947, 4.869], [3.294, 6.348, 2.795], [8.72, 9.894, 6.21], [3.54, 14.539, 12.028], [4.299, 7.475, 9.317], [9.407, 4.485, 7.783], [7.031, 4.908, 4.368], [13.197, 10.772, 0.117], [11.247, 9.675, 11.976], [9.657, 6.19, 13.768], [11.03, 3.892, 2.414], [7.759, 3.291, 2.3], [13.142, 6.523, 7.741], [13.123, 3.876, 8.435], [0.342, 7.611, 11.298], [7.79, 0.381, 12.59], [0.731, 12.591, 12.662], [2.282, 9.676, 10.818], [0.865, 3.891, 13.94], [2.573, 14.267, 3.27], [3.857, 4.925, 12.81], [1.775, 14.721, 9.208], [6.332, 9.457, 9.559], [13.783, 2.904, 12.257], [14.238, 14.139, 14.648], [9.953, 0.996, 9.688]]}}, "structure_as_vasp_had_left_it": {"cubic_cell_side_angstrom": 14.734, "positions_angstrom": {"Ge": [[5.045, 10.192, 3.336], [0.855, 11.101, 7.131], [14.699, 3.988, 3.336], [12.826, 1.084, 4.227], [6.871, 4.681, 10.177], [3.019, 8.643, 5.544], [12.708, 6.379, 3.809], [5.995, 1.694, 12.087], [9.628, 12.623, 8.587], [7.769, 14.408, 6.497], [4.994, 9.805, 14.581], [13.946, 13.259, 5.636], [5.375, 1.321, 4.394]], "S": [[5.984, 2.866, 5.947], [3.251, 7.999, 12.53], [4.738, 9.809, 6.444], [1.618, 12.066, 0.784], [1.162, 12.233, 5.194], [14.047, 1.954, 2.545], [5.457, 11.301, 1.471], [5.81, 2.688, 10.122], [9.633, 13.185, 6.402], [5.812, 7.744, 0.268]], "Se": [[4.28, 13.887, 14.288], [1.057, 3.873, 7.719], [6.653, 8.478, 3.84], [3.666, 6.371, 5.653], [11.619, 5.867, 14.202], [10.418, 5.969, 3.177], [14.169, 5.873, 1.975], [9.78, 12.657, 1.747], [14.034, 0.825, 6.272], [7.177, 14.489, 4.231], [0.124, 10.874, 1.758], [2.568, 2.861, 9.157], [6.185, 13.221, 7.845], [10.675, 2.12, 4.354], [12.626, 13.504, 3.673], [13.113, 8.24, 9.919], [6.465, 6.04, 12.024], [10.215, 0.122, 0.955], [13.441, 4.614, 5.267], [12.879, 5.252, 12.269], [2.325, 11.791, 8.758], [8.736, 11.697, 14.631], [11.662, 9.158, 1.033], [6.086, 11.17, 12.944], [0.159, 14.629, 10.277], [8.288, 1.711, 7.65], [2.269, 3.555, 3.63], [11.372, 13.861, 9.542], [10.217, 11.733, 12.811], [5.444, 3.121, 13.917], [12.483, 14.628, 12.598], [5.214, 2.251, 2.244], [8.109, 0.906, 0.369], [11.291, 1.855, 12.801], [2.684, 9.32, 14.231], [5.978, 5.525, 8.157], [9.889, 10.281, 8.523], [7.614, 13.293, 9.706], [10.134, 7.009, 7.422], [4.867, 11.643, 5.199], [2.844, 9.258, 3.251], [13.271, 11.73, 7.334], [3.313, 0.485, 5.103], [7.791, 7.811, 7.024], [9.276, 4.359, 9.976], [0.987, 8.734, 6.772], [5.043, 10.967, 10.834]], "Te": [[10.649, 9.609, 3.414], [2.738, 0.81, 0.822], [7.778, 8.235, 1.551], [8.858, 7.927, 11.7], [12.889, 8.797, 4.82], [3.187, 5.851, 3.172], [8.635, 10.076, 6.226], [4.073, 14.638, 11.868], [4.307, 7.372, 9.112], [9.635, 4.555, 7.411], [6.832, 4.729, 4.636], [12.885, 11.179, 0.124], [11.178, 9.394, 12.09], [9.182, 5.665, 13.414], [10.879, 3.633, 2.295], [7.609, 3.337, 2.401], [13.142, 6.548, 7.933], [13.588, 4.114, 9.073], [0.376, 7.558, 11.33], [8.567, 0.853, 12.449], [0.811, 13.08, 12.235], [2.397, 9.467, 10.623], [1.549, 4.296, 14.389], [2.53, 13.791, 2.966], [3.847, 4.82, 12.842], [2.227, 0.298, 8.836], [6.388, 9.282, 9.417], [14.205, 3.16, 12.964], [14.555, 14.605, 14.338], [10.082, 1.424, 9.651]]}}, "notes_on_the_results": {"why_null": "Values of youngs_modulus_gpa, bulk_modulus_gpa and shear_modulus_gpa that aren't known to be sound are left out."}, "run_times": ["melt and quench on a learned NEP in LAMMPS, and an anneal on PET-MAD-S 1.6, 6 runs (100 atoms): 825 to 978 s each on 4 vCPUs (AMD EPYC).", "r²SCAN+rVV10 relaxation in our DFT code, 6 runs (100 atoms): 123 to 389 s each on 8 vCPUs (AMD EPYC, Intel Xeon).", "r²SCAN optical spectrum and HSE06 levels in our DFT code, 6 runs (100 atoms): 129 to 271 s each on 16 vCPUs (AMD EPYC, Intel Xeon)."]}